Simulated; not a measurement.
{"formula": "Hf4TaC5", "space_group": "R-3m", "property": "surface energy and work function", "of": {"face": "(1 0 -1 1)", "terminations": ["C, with Hf at 0.28 Å, C at 0.56 Å, Hf at 0.84 Å, C at 1.13 Å and Ta at 1.40 Å beneath it as cut", "Hf, with C at 0.27 Å, Hf at 0.56 Å, C at 0.84 Å and Ta at 1.12 Å beneath it as cut"]}, "method": {"name": "r²SCAN on a slab", "program": "dft", "known_error": "In our r²SCAN tests, work functions were 0.2 eV too low on average and up to 0.7 (37 faces of 16 crystals), and five elements' mean surface energies within 21% of measurement; compounds' are untested."}, "notes": ["The surface stress is rough: in our test on one face of a metal, it went from 0.8 to 1.9 N/m with the mesh and the thickness.", "The cut breaks 30.0 Hf–Hf (3.25 to 3.27 Å), 25.4 Hf–C (2.29 to 2.33 Å), 4.6 Hf–Ta (3.23 Å), 4.6 Ta–C (2.26 Å) and 4.6 Ta–Ta (3.25 Å) bonds per nm², for the two new faces together.", "The slab's two sides differ, so its energy and stress are their means, and any pair of numbers is in the order of the terminations.", "The slab is bare and stoichiometric. A learned potential (PET-OMat) chose its cut and starting positions, from which r²SCAN relaxed it, with its middle held. A reconstruction may have been missed, and no other thickness was tried.", "The values leave out spin–orbit coupling.", "The remaining notes are on the crystal's structure and ground state.", "Another structure of this formula, one from Alexandria in space group I4/m, lies 9 meV per atom below the crystal."], "structure": {"cell": {"a": 3.252, "c": 39.891}, "sites": [["Hf", "6c", 0, 0, 0.2002], ["Hf", "6c", 0, 0, 0.3993], ["Ta", "3a", 0, 0, 0], ["C", "3b", 0, 0, 0.5], ["C", "6c", 0, 0, 0.099], ["C", "6c", 0, 0, 0.302]], "relaxed_in": "r²SCAN", "starting_structure": "a calculated one, made by putting other elements into a structure from the Materials Project or the Crystallography Open Database and relaxing it with the learned potential PET-OMat", "slab": {"atoms": 40, "thickness_A": 11.2, "surface_cell": {"a": 3.25, "b": 13.43, "gamma": 97.0}}}, "values": {"mean_surface_energy_J_per_m2": 3.81, "work_function_eV": [4.44, 3.59], "mean_tensile_surface_stress_averaged_over_directions_N_per_m": -0.2, "outer_atoms_move_out_from_slab_middle_A": [{"C": -0.17}, {"Hf": -0.2}]}, "ground_state": {"method": "r²SCAN", "program": "dft", "energy_above_hull_meV_per_atom": 12, "magnetic_order": "none"}, "notes_on_the_results": {"notes": ["Another cut of this face gives 3.61 J/m²."]}, "run_times": {"this_property": ["The learned potential PET-OMat, first guess at the structure, which DFT may not use (10 atoms): 7 s on 4 vCPUs (Intel Xeon).", "The learned potential PET-OMat, screening and relaxations of candidate slabs, 3 runs (at most 112 atoms): from 29 s (1 face) to 2.1 min (14 faces) on 16 vCPUs (AMD EPYC), summing to 3.5 min.", "r²SCAN relaxation in a fixed cell, 6 runs (cell with vacuum): from 13 s (10 atoms, 144 k-points, 5 steps) to 3.4 min (80 atoms, 18 k-points, 6 steps) on 16 vCPUs (AMD EPYC), summing to 7.6 min.", "r²SCAN single point, 10 runs: from 18 s (10 atoms, 1,445 k-points) to 3.4 min (80 atoms, 45 k-points, cell with vacuum) on 16 vCPUs, summing to 12 min.", "r²SCAN single point (10 atoms, 289 k-points, cell with vacuum): 15 s on 4 vCPUs (AMD EPYC).", "Together these used 6.2 vCPU-hours.", "These runs were for 6 cuts of its faces together."]}}